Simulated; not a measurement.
{"formula": "CoPSe", "space_group": "Pbca", "property": "point defect", "of": {"defect": "N on Se's site"}, "method": {"name": "HSE06 supercell at one k-point, with the atoms held where r²SCAN left them after a search in PBEsol, and corrected for its size", "program": "VASP 6.6.1, with our DFT code for the band gap and the permittivities, and pydefect 0.10.1 for the correction"}, "notes": ["Charges from +1 to −1 were calculated, in a supercell of 96 atoms whose images lie 11.3 Å apart. There, at one mean-value k-point, away from Γ, VASP relaxed nine defect structures with PBEsol, and then, with r²SCAN, the best at each charge that the defect held. A relaxation stops, often at its first step in the second functional, once it is predicted to gain under 4 meV more in the first or 8 meV in the second, and that gain is counted. One that runs out of steps may have up to 50 meV left. The size correction (after Kumagai and Oba) uses a static permittivity of 22 to 23 by axis."], "caution": "Some of these results are doubtful; see the notes after them.", "values": {}, "structure": {"cell": {"a": 5.577, "b": 5.659, "c": 11.191}, "sites": [["Co", "8c", 0.0135, 0.1787, 0.1198], ["P", "8c", 0.1264, 0.6807, 0.5648], ["Se", "8c", 0.1184, 0.0703, 0.3237]], "relaxed_in": "r²SCAN", "starting_structure": "a calculated one from the Materials Project"}, "ground_state": {"method": "r²SCAN", "program": "our DFT code", "energy_above_hull_meV_per_atom": 0, "magnetic_order": "none"}, "notes_on_the_results": {"notes": ["VASP then ran HSE06 on three of the defect's structures and on the perfect cell, with the atoms held. Those are the states that were stable in r²SCAN or might become so, and the hybrid hasn't tested any other charge. The valence-band top is the perfect cell's highest level, moved by r²SCAN's step from its k-point to the true top, and the gap of 1.5 eV is HSE06's by our DFT code.", "Its levels in HSE06 aren't settled, since not every run finished soundly.", "Counting from the valence-band top, the study from r²SCAN's energies, in the same gap, has (0/−1) at 0.57 eV.", "These further numbers aren't settled. By HSE06's own states, at +1 and −1, (+1/−1) lies 0.31 eV above the valence-band top.", "The remaining notes are on the crystal's structure and ground state.", "At its size, the gap in r²SCAN is typically 20 to 40% too narrow, by our tests, and can be under half the real one."], "on_the_method": {"known_error": "Only two deep acceptors' levels were checked, which were 0.06 and 0.13 eV deeper than measured."}}, "run_times": {"this_property": ["Our DFT code, r²SCAN single point (24 atoms, 24 k-points): 16 s on 4 vCPUs (Intel Xeon).", "Our DFT code, HSE06 single point with band energies (24 atoms, 75 k-points, bands at 6 k-points): 9.3 min on 32 vCPUs (Intel Xeon).", "Our DFT code, r²SCAN single point with band energies (24 atoms, 64 k-points, bands at 4 k-points): 47 s on 4 vCPUs (Intel Xeon).", "Our DFT code, r²SCAN DFPT Γ-point phonons, permittivity and Born charges with their ground state (24 atoms, 64 k-points, further k-points of its own for the field's response): 4.0 min on 16 vCPUs (Intel Xeon).", "pydefect, finite-size charge corrections, 10 runs: 2 to 3 s each on 4 vCPUs (AMD EPYC), summing to 23 s.", "Its runs, timed or not, include those on the perfect crystal, and the semilocal search for the defect's structures."]}}